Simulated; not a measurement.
{"series": "The residual resistivity of Mo2N (fcc metal with ordered N in half of its octahedral holes) with Al on sites of Mo", "what_changes": "their number", "about": "These values are gathered from the members' own records, and the series may have further members that aren't given here. A pair of members is compared in the methods that have both. The methods disagree on it if two put it in opposite orders, each by more than any stated margin, and it's otherwise too close to tell if one is within that margin. Signs are counted likewise. A percentage is null where the mean size is within the margin. Agreement between methods doesn't show that they're right.", "quantities": [{"quantity": "the residual resistivity, in µΩ·cm", "methods_and_checks": ["The Kubo–Greenwood formula on plane-wave DFT in VASP, with our own extrapolation from an added scattering rate η to none, in three random supercells of about 200 sites, with their atoms at rest after relaxations by a learned potential and then PBEsol. The cells' scatter leaves a value unsure by several per cent or more, in all the methods alike, so close members' order is unsure. We didn't calculate whether a crystal would hold so much disorder. We compared about 680 of our results with about 3 defects for each 100 sites, in PBEsol, with the dilute limit by another method and program, which they needn't match exactly. In hosts with ample carriers, about 530 defects with no spin gave a median of 0.99 times that limit, with four fifths between 0.78 and 1.22 times, and all between 0.3 and 2.5. Another 70 weak scatterers, whose limit is under 5 µΩ·cm, gave 0.8 to 2.3 times, and 34 that were run with spin 0.2 to 1.9. In semimetals and other hosts with few carriers, 46 gave 0.1 to 3.3 times. That leaves out the cases that we call unresolved and ten whose guests lay in another place, and no larger amount was compared. The functionals share these errors, so their spread is no bound on them. This method narrowly passed its lab check on crystals. r²SCAN (or PBEsol, for three with moments) was off by a factor of 1.32 on average, where our limit for passing is 1.35, against the measured residual resistivities of 21 crystals with 2 to 26% of vacancies or solutes. It gave 0.6 to 1.3 times the measured value, but 3.5 times for one nitride whose perfect crystal is unstable. It put in the right order all ten pairs that differ only in amount, and whose measured values differ by over 20%. None had interstitials or exchanged atoms, and none was of NiAl, TiN, Ru, Mo, Rh or Ir."], "members": [{"member": "3.1 for each 100 of all its sites, which is 5% of its Mo sites", "note": "The perfect crystal should give zero, but gives 6.6 µΩ·cm in r²SCAN, 7.0 µΩ·cm in PBEsol and 7.0 µΩ·cm in LDA, as the fit can take low transitions between a crystal's own bands for scattering, and a distorted host may truly scatter. This value may be too high by about as much. Even with no defects, the shaken crystal's atoms ended 0.11 Å (rms) from the sites that another functional gave, so the host is unstable, or its structure depends on the functional. Its own distortion is in these values and in the perfect crystal's. Even the perfect crystal changed its shape by 3% as it relaxed, from the one that another functional gave, and so may no longer have the named structure.", "r²SCAN": 72.8, "PBEsol": 71.0, "LDA": 70.8}, {"member": "6.2 for each 100 of all its sites, which is 9% of its Mo sites", "note": "Even with no defects, the shaken crystal's atoms ended 0.11 Å (rms) from the sites that another functional gave, so the host is unstable, or its structure depends on the functional. Its own distortion is in these values and in the perfect crystal's. Even the perfect crystal changed its shape by 3% as it relaxed, from the one that another functional gave, and so may no longer have the named structure.", "r²SCAN": 103.0, "PBEsol": 99.9, "LDA": 99.7}, {"member": "12.0 for each 100 of all its sites, which is 18% of its Mo sites", "note": "Even with no defects, the shaken crystal's atoms ended 0.11 Å (rms) from the sites that another functional gave, so the host is unstable, or its structure depends on the functional. Its own distortion is in these values and in the perfect crystal's. Even the perfect crystal changed its shape by 3% as it relaxed, from the one that another functional gave, and so may no longer have the named structure.", "r²SCAN": 142.0, "PBEsol": 137.0, "LDA": 136.0}], "agreement": {"margin": 2.0, "all methods": {"on_each_member's_sign": {"agree": 3, "disagree": 0}, "on_each_pair's_order": {"agree": 3, "disagree": 0}}, "PBEsol against r²SCAN": {"on_each_member's_sign": {"agree": 3, "disagree": 0}, "on_each_pair's_order": {"agree": 3, "disagree": 0}, "mean_difference": -3.3, "mean_absolute_difference_as_percent_of_the_mean_size": 3.1, "mean_absolute_difference_in_changes_between_members_as_percent_of_their_mean_size": 4.6}, "LDA against r²SCAN": {"on_each_member's_sign": {"agree": 3, "disagree": 0}, "on_each_pair's_order": {"agree": 3, "disagree": 0}, "mean_difference": -3.77, "mean_absolute_difference_as_percent_of_the_mean_size": 3.6, "mean_absolute_difference_in_changes_between_members_as_percent_of_their_mean_size": 5.8}}}]}